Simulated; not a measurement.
{"formula": "KLiTiI6", "space_group": "P312", "property": "Bader charges", "method": {"name": "r²SCAN+rVV10, with Bader's analysis of the density", "program": "our DFT code", "known_error": "In our tests on over 100 crystals, our DFT code's and VASP's mean charges of an element differed by 0.01 e in the median, and by about 0.3 e at most, in perchlorates, where our DFT code's match a calculation with all the electrons."}, "notes": ["A Bader charge is not an oxidation state: in a salt it's usually smaller, and in an alloy it also counts how the atoms share the space.", "Our own script averages the atoms' charges, and gives any maximum of the density on a bond between two like atoms of a non-metal or metalloid to those atoms.", "The values leave out spin–orbit coupling.", "The remaining notes are on the crystal's structure and ground state.", "The gap of a halide in r²SCAN+rVV10 is typically 25 to 35% too narrow, by our tests.", "With spin–orbit coupling a gap in r²SCAN+rVV10 is usually too narrow, so it needn't be nearer the real one than the gap without."], "structure": {"cell": {"a": 7.401, "c": 7.294}, "sites": [["K", "1a", 0, 0, 0], ["Li", "1d", "1/3", "2/3", 0.5], ["Ti", "1f", "2/3", "1/3", 0.5], ["I", "6l", 0.3784, 0.0171, 0.72]], "relaxed_in": "r²SCAN+rVV10", "starting_structure": "a calculated one from the Alexandria database"}, "values": {"mean_charges_e": {"K": 0.83, "Li": 0.9, "Ti": 1.75, "I": -0.58}, "mean_basin_volumes_Å3": {"K": 22.3, "Li": 4.0, "Ti": 10.6, "I": 50.7}}, "ground_state": {"method": "r²SCAN+rVV10", "program": "our DFT code", "energy_above_hull_meV_per_atom": 44, "magnetic_order": "none"}, "run_times": {"this_property": ["Our DFT code, r²SCAN+rVV10 single point with Bader charges (9 atoms, 5×5×5 k-mesh): 47 s on 4 vCPUs (Intel Xeon)."]}}